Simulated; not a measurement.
{"formula": "In6Se7", "space_group": "P2_1/m", "property": "surface energy and work function", "of": {"face": "(1 0 -1)", "termination": "Se, with Se at 0.18 Å and In at 1.11 Å beneath it as cut"}, "method": {"name": "r²SCAN+rVV10 on a slab", "program": "dft", "known_error": "In our r²SCAN tests, work functions were 0.2 eV too low on average and up to 0.7 (37 faces of 16 crystals), and five elements' mean surface energies within 21% of measurement; compounds' are untested."}, "notes": ["The surface stress is rough: in our test on one face of a metal, it went from 0.8 to 1.9 N/m with the mesh and the thickness.", "The cut isn't flat, but goes round some atoms.", "The cut breaks 18.7 In–Se (2.81 to 3.43 Å) bonds per nm², for the two new faces together.", "The slab is bare and stoichiometric. A learned potential (PET-OMat) chose its cut and starting positions, from which r²SCAN+rVV10 relaxed it, with its middle held. A reconstruction may have been missed, and no other thickness was tried."], "caution": "Some of these results are doubtful; see the notes after them.", "structure": {"cell": {"a": 9.465, "b": 4.065, "c": 17.705, "beta": 100.79}, "sites": [["In", "2e", 0.0172, 0.25, 0.1048], ["In", "2e", 0.0679, 0.25, 0.6253], ["In", "2e", 0.328, 0.25, 0.967], ["In", "2e", 0.4709, 0.25, 0.7725], ["In", "2e", 0.6471, 0.25, 0.4529], ["In", "2e", 0.8187, 0.25, 0.6873], ["Se", "2e", 0.1218, 0.25, 0.8412], ["Se", "2e", 0.1637, 0.25, 0.4938], ["Se", "2e", 0.2429, 0.25, 0.2262], ["Se", "2e", 0.5307, 0.25, 0.0933], ["Se", "2e", 0.5559, 0.25, 0.5926], ["Se", "2e", 0.7539, 0.25, 0.3192], ["Se", "2e", 0.8303, 0.25, 0.9674]], "relaxed_in": "r²SCAN+rVV10", "starting_structure": "a calculated one from the Materials Project", "slab": {"atoms": 52, "thickness_A": 17.8, "surface_cell": {"a": 4.06, "b": 18.45, "gamma": 90.0}}}, "values": {"surface_energy_J_per_m2": 0.48, "work_function_eV": null, "tensile_surface_stress_averaged_over_directions_N_per_m": 0.0, "outer_atoms_move_out_from_slab_middle_A": {"Se": -0.06}}, "ground_state": {"method": "r²SCAN+rVV10", "program": "dft", "energy_above_hull_meV_per_atom": 16, "magnetic_order": "none"}, "notes_on_the_results": {"notes": ["The crystal has next to no gap, but the slab has one of 0.38 eV, and its Fermi level is taken at the middle of that. So its levels are unreliable, and aren't given as values.", "The remaining notes are on the crystal's structure and ground state.", "The ground state's bands, in r²SCAN+rVV10, touch or overlap only slightly, and that functional can close a real gap."]}, "run_times": {"this_property": ["The learned potential PET-OMat, first guess at the structure, which DFT may not use (26 atoms): 14 s on 4 vCPUs (AMD EPYC).", "The learned potential PET-OMat, screening and relaxations of candidate slabs, 3 runs (at most 128 atoms): from 1.9 min (1 face) to 8.5 min (13 faces) on 16 vCPUs, summing to 12 min.", "r²SCAN+rVV10 relaxation in a fixed cell, 4 runs (cell with vacuum): from 74 s (26 atoms, 36 k-points, 7 steps) to 2.2 min (52 atoms, 27 k-points, 8 steps) on 16 vCPUs (AMD EPYC), summing to 6.7 min.", "r²SCAN+rVV10 single point, 7 runs: from 54 s (26 atoms, 336 k-points) to 2.2 min (52 atoms, 56 k-points, cell with vacuum) on 16 vCPUs (AMD EPYC), summing to 9.5 min.", "r²SCAN+rVV10 single point with band energies, 4 runs (cell with vacuum): from 79 s (26 atoms, 84 k-points, bands at 21 k-points) to 2.5 min (52 atoms, 56 k-points, bands at 21 k-points) on 16 vCPUs (AMD EPYC), summing to 7.7 min.", "Together these used 9.7 vCPU-hours.", "These runs were for 4 cuts of its faces together."]}}